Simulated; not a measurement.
{"formula": "Cu2CdGeSeS3", "space_group": "Cm", "property": "Pockels effect", "method": {"name": "r²SCAN perturbation theory for χ⁽²⁾, the Raman tensors, the Born charges and the vibrations at Γ, in a clamped cell at 0 K and at low optical frequency", "program": "The DFT code, with our own scripts for combining those by Veithen, Gonze and Ghosez's formula", "known_error": "The error of these figures isn't known, since our tests against measurement counted no such run."}, "notes": ["Copper's filled 3d levels lie too high in r²SCAN, which often makes the gap far too narrow, so the electrons' response may be several times too large.", "The remaining notes are on the crystal's structure and ground state.", "r²SCAN puts Cu's and Ag's filled d levels too high, so such a compound's gap is typically 0.6 to 1.1 eV too narrow, and can close."], "caution": "Some of these results are doubtful; see the notes after them.", "structure": {"cell": {"a": 7.872, "b": 7.862, "c": 6.581, "beta": 126.17}, "sites": [["Cu", "4b", 0, 0.2353, 0], ["Cd", "2a", 0.4909, 0, 0.4775], ["Ge", "2a", 0.9838, 0, 0.4829], ["Se", "2a", 0.3571, 0, 0.762], ["S", "2a", 0.8914, 0, 0.7488], ["S", "4b", 0.3561, 0.2743, 0.2184]], "relaxed_in": "r²SCAN", "starting_structure": "a calculated one from the Open Quantum Materials Database"}, "values": {"largest_r_pm_per_V": null, "largest_n3r_pm_per_V": null, "largest_n3r_over_the_permittivity_along_the_field_pm_per_V": null}, "ground_state": {"method": "r²SCAN", "program": "dft", "energy_above_hull_meV_per_atom": 14, "magnetic_order": "none"}, "notes_on_the_results": {"notes": ["This run failed a check, so its figures are only in these notes, as calculated, and aren't given as values. In r²SCAN the least direct gap is only 0.61 eV, under our limit of 0.7 eV, below which a response of third order depends strongly on the gap, and may not be converged.", "The electrons' response keeps r²SCAN's own gap, which is about 0.6 eV on its k-mesh, though a mesh can miss the band edges. The cell is clamped, as above its acoustic resonances, so the part that a piezoelectric strain adds is left out.", "r in pm/V, with its electrons' and its ions' parts in brackets, and x along a, y along b and z normal to both: r₅₁ = −5.84 (−4.91, −0.93), r₁₃ = −5.16 (−5.30, +0.14), r₄₂ = +4.37 (+3.08, +1.29), r₂₃ = +3.74 (+3.39, +0.35), r₁₁ = −1.19 (−0.91, −0.28), r₂₁ = −0.54 (−0.40, −0.14), and the other independent entries are smaller.", "The largest coefficient for any polarisation of the light and direction of the field is 7.44 pm/V, for light polarised at θ = 53° from z and φ = 0° from x, and a field at θ = 61° from z and φ = 0° from x. The clamped permittivity along that field is 11.7.", "Of that coefficient, taken as positive, the electrons give +6.47 pm/V and the ions +0.97. The ions' largest parts come from the vibrations at 254 cm⁻¹ (+1.68 pm/V, with its kinetic energy 75% on S and 19% on Cu), 252 cm⁻¹ (−1.07 pm/V, with 48% on Se, 36% on Ge and 15% on S) and 337 cm⁻¹ (+0.95 pm/V, with 86% on S and 13% on Ge).", "The electrons' refractive index n at low frequency is 2.912 for light polarised along b; 2.941 at θ = 80° from z and φ = 180° from x; 3.061 at θ = 10° from z and φ = 0° from x (x lies along a, and z is normal to a and b). A field E changes the refractive index n by −n³rE/2.", "The product n³r reaches 202 pm/V, for about the same light and field as r.", "The ratio of n³r to the clamped permittivity along the field reaches 17.3 pm/V, for about the same light and field as r."]}, "run_times": {"this_property": ["r²SCAN DFPT Raman tensors and χ⁽²⁾ with their ground state (8 atoms, 4×4×4 k-mesh, 448-point k-mesh for the density and further k-points of its own for the field's response): 13 min on 16 vCPUs (AMD EPYC).", "r²SCAN DFPT Γ-point phonons, permittivity and Born charges with their ground state (8 atoms, 245 k-points, further k-points of its own for the field's response): 5.5 min on 4 vCPUs (AMD EPYC 9R45).", "Together these used 3.8 vCPU-hours."]}}